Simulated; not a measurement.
{"formula": "GdOF", "space_group": "R-3m", "property": "Mössbauer parameters", "of": {"nucleus": "155Gd"}, "method": {"name": "r²SCAN", "program": "dft", "known_error": "In our tests its isomer shifts missed 17 measured ones by 0.02 mm/s on average, of a range of 0.7."}, "notes": ["The parameters are for atoms at rest. Velocities are for the γ ray of 86.5 keV. The coupling is eQVzz, for the ground level's tabulated quadrupole moment Q of +1270 mb (Stone, IAEA, INDC(NDS)-0833, 2021).", "The isomer shift is against a source in SmPd₃, from the density at the nucleus by a straight line that is fitted to the measured shifts of 17 sites. Thirteen of those sites are in closely related silicides, and none is in an oxide. In our tests on three metals, Vzz was 0.4 to 1.6 times the measured one.", "Spin–orbit coupling is left out, which can move the gradients at and beside Gd. In our tests it moved some heavy elements' by next to nothing, and Bi's in Bi₂Se₃ by over half.", "The gradients are those of the magnetic state, whose order, uneven filling of the orbitals or slight distortion can give a site a gradient or an asymmetry that the structure's symmetry forbids.", "The remaining notes are on the crystal's structure and ground state.", "The gap in r²SCAN is typically 20 to 30% too narrow, by our tests.", "r²SCAN can choose the wrong magnetic order, or give one to a crystal that really has none."], "structure": {"cell": {"a": 3.861, "c": 19.27}, "sites": [["Gd", "6c", 0, 0, 0.2415], ["O", "6c", 0, 0, 0.1218], ["F", "6c", 0, 0, 0.3699]], "relaxed_in": "r²SCAN", "starting_structure": "a calculated one from the Materials Project"}, "values": {"sites": {"Gd": {"isomer_shift_mm_per_s": 0.56, "quadrupole_coupling_mm_per_s": 1.08, "Vzz_1e21_V_per_m2": 2.45, "asymmetry": 0, "Vzz_axis": "along c (along its bonds to F and O)"}}}, "ground_state": {"method": "r²SCAN", "program": "dft", "energy_above_hull_meV_per_atom": 0, "magnetic_order": "antiferromagnetic"}, "notes_on_the_results": {"notes": ["No hyperfine field is given, since in our tests at Eu and Gd its contact part was 3 to 8 times the whole measured field."]}, "run_times": {"this_property": ["r²SCAN single point with electric field gradients (6 atoms, 500 k-points, spin-polarised): 43 s on 4 vCPUs (AMD EPYC)."]}}